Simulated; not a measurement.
{"formula": "K3NaPb2O6", "space_group": "C2/m", "property": "band gap", "method": {"name": "HSE06, without phonons or spin–orbit coupling, but for the values that name the coupling", "program": "dft", "known_error": "In our tests on 150 semiconductors to which it gave 1 to 4 eV, HSE06 missed the measured gap by 0.3 eV on average, and was up to about 1 eV too narrow in ionic ones."}, "notes": ["HSE06's band edges were sought on its k-mesh, at points where the ground state's bands lie at or near their edges, and where its own levels pointed to a narrower gap. So a place that symmetry doesn't fix is usually taken from those bands, and is only rough.", "The change that spin–orbit coupling makes to the gap is from HSE06 made self-consistent with it.", "Coordinates of k are in the reciprocal axes of the conventional cell."], "structure": {"cell": {"a": 5.878, "b": 10.183, "c": 6.449, "beta": 107.65}, "sites": [["K", "2a", 0, 0, 0], ["K", "4g", 0, 0.3437, 0], ["Na", "2d", 0, 0.5, 0.5], ["Pb", "4h", 0, 0.1672, 0.5], ["O", "4i", 0.2033, 0, 0.6916], ["O", "8j", 0.2474, 0.3182, 0.6961]], "relaxed_in": "r²SCAN", "starting_structure": "a calculated one from the Open Quantum Materials Database"}, "values": {"band_gap_eV": 2.65, "gap_type": "indirect", "valence_top_at": "near k = (0.3, 0.96, −0.07)", "conduction_bottom_at": "Γ", "least_direct_gap_eV": 2.78, "least_direct_gap_at": "Γ", "band_gap_with_spin_orbit_eV": 2.65, "least_direct_gap_with_spin_orbit_eV": 2.78}, "ground_state": {"method": "r²SCAN", "program": "dft", "energy_above_hull_meV_per_atom": 0, "band_gap_eV": 1.9, "band_gap_with_spin_orbit_eV": 1.91, "magnetic_order": "none"}, "run_times": {"this_property": ["HSE06 single point with band energies, 2 runs (12 atoms): 14 s (3×3×3 k-mesh, bands at 1 k-point) and 27 s (4×4×4 k-mesh, bands at 3 k-points) on 16 vCPUs (Intel Xeon).", "HSE06+SOC single point with band energies (12 atoms, 3×3×3 k-mesh, bands at 1 k-point): 65 s on 16 vCPUs (Intel Xeon).", "Together these used 28 vCPU-minutes."]}}